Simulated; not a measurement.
{"formula": "CaTa2O6", "space_group": "Pnma", "property": "relaxed structure and ground state", "method": {"name": "PBEsol", "program": "dft", "in_general": "The crystal is relaxed with density functional theory in a plane-wave PAW code, using PBEsol, a GGA functional, with spin. DFT starts from a learned potential's guess (PET-MAD or PET-OMat) where that lies near the starting structure, and from the starting structure too where the guess goes far. A few collinear magnetic orders are tried wherever a moment survives, and the relaxation keeps the starting symmetry unless such an order lowers it. All this is at 0 K, for perfectly ordered crystals, without zero-point energy, spin–orbit coupling, a Hubbard U or long-range dispersion forces."}, "structure": {"cell": {"a": 11.074, "b": 7.492, "c": 5.336}, "sites": [["Ca", "4c", 0.0422, 0.25, 0.043], ["Ta", "8d", 0.1408, 0.5056, 0.5388], ["O", "4c", 0.1448, 0.25, 0.4467], ["O", "4c", 0.3785, 0.25, 0.1655], ["O", "8d", 0.0238, 0.5413, 0.2697], ["O", "8d", 0.212, 0.0623, 0.8715]], "relaxed_in": "PBEsol", "starting_structure": "a measured one from the Crystallography Open Database", "before_relaxation": {"space_group": "Pnma", "cell": {"a": 11.068, "b": 7.505, "c": 5.378}, "sites": [["Ca", "4c", 0.042, 0.25, 0.04], ["Ta", "8d", 0.1412, 0.5056, 0.5376], ["O", "4c", 0.146, 0.25, 0.467], ["O", "4c", 0.378, 0.25, 0.162], ["O", "8d", 0.024, 0.535, 0.275], ["O", "8d", 0.213, 0.049, 0.883]]}}, "values": {"volume_Å3_per_atom": 12.3, "density_g_per_cm3": 7.47, "formation_energy_eV_per_atom": -3.084, "band_gap_eV": 3.61, "least_direct_gap_eV": 3.61, "magnetic_order": "none"}, "measured": ["Measured at an unlisted temperature: a = 11.068 Å, b = 7.505 Å and c = 5.378 Å (Acta Chemica Scandinavica, 1963; COD 9012587). The relaxed volume is 0.9% smaller. In the measured cell, the relaxed fractional coordinates put every atom within 0.12 Å of its measured place."], "notes_on_the_results": {"notes": ["Relaxed CaTa₂O₆: space group Pnma, 36 atoms in the primitive cell, 12.30 Å³ per atom, 7.47 g/cm³", "Neighbours: Ca has 8 O at 2.39 to 2.52 Å. Ta has 6 O at 1.91 to 2.12 Å [TaO₆ octahedron, uneven bonds, angles 79 to 101°]. O1 has 2 Ta at 1.98 Å (151° apart) and 1 Ca at 2.44 Å. O2 has 2 Ta at 1.96 Å (138° apart) and 1 Ca at 2.39 Å. O3 has 2 Ta at 1.95 and 2.12 Å (101° apart) and 2 Ca at 2.40 and 2.50 Å. O4 has 2 Ta at 1.91 and 2.01 Å (134° apart) and 1 Ca at 2.52 Å. The shortest Ta–Ta distance is 3.15 Å, Ca–Ta 3.44 Å and Ca–Ca 3.89 Å.", "Formation energy: −3.084 eV per atom, from fcc Ca (space group Fm-3m), bcc Ta (space group Im-3m) and O₂ molecules.", "Magnetism: no moments survive from a start with parallel spins.", "Band gap (PBEsol): 3.61 eV, direct, at Γ. The valence bands are as high at a point near k = (0, 0.25, 0), to within 0.01 eV. Here k is in the reciprocal axes of the conventional cell."]}, "run_times": {"this_calculation": ["The learned potential PET-MAD, first guess at the structure, which DFT may not use (36 atoms): 13 s on 4 vCPUs (AMD EPYC).", "PBEsol single point, 2 runs (36 atoms): 16 s (96 k-points) and 30 s (24 k-points, spin-polarised) on 4 vCPUs (AMD EPYC).", "PBEsol relaxation (36 atoms, 24 k-points, 7 steps): 26 s on 16 vCPUs (AMD EPYC).", "PBEsol single point with band energies (36 atoms, 24 k-points, bands at 57 k-points): 36 s on 16 vCPUs (Intel Xeon).", "PBEsol single point with band energies (36 atoms, 24 k-points, bands at 11 k-points): 15 s on 4 vCPUs (AMD EPYC).", "Together these used 21 vCPU-minutes."]}}